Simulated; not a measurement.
{"formula": "CaAu2Ga2", "space_group": "I4/mmm", "property": "orbital make-up of the electronic states", "method": {"name": "r²SCAN, with Löwdin's projections of the states", "program": "our DFT code", "known_error": "In our tests on 61 crystals, our DFT code and VASP agreed within 0.05 eV on a centre and 1 point on a share nine times in ten, but another choice of orbitals often changes a share by 10 to 60% of itself, and typically moves a centre by 0.1 eV, or by 0.3 for an early metal's d and 0.7 for a metal's p."}, "notes": ["Our DFT code projects the states on free atoms' orbitals, made orthogonal by Löwdin's method, and our own script averages over energy, so counts and shares are approximate.", "A shell's centre is the mean energy of the middle 80% of its filled states, over all its element's atoms, and its marks are the means around their 10% and 90% points. Its count includes its share of the bonds, so a formally empty shell has one too.", "Energies are from the Fermi level, and states are counted down to −12 eV, or −17 for Ga 4s and Ga 4p. A shell may have gaps between its marks, so its centre is a mean and needn't be a level. Weight in a distant band can pull a mark far out, and the centre too.", "Densities of states are of both spins, and are converged to about 5%, except beside narrow peaks and in dips. Those at the Fermi level are averaged over about 0.1 eV, so beside a steep edge they take in its tail.", "The rest of the states lies in shells that aren't named, such as most elements' outer s, or in no orbital, as between the atoms. Most metals' empty p shells aren't projected on, so their neighbours' counts and shares take in part of that weight.", "The empty d shell of Ca is projected on for the shares, and not for the counts.", "The d shell of Ca is wide enough to take in part of the neighbours' states, so its weight at the Fermi level can be too high.", "These states are calculated without spin–orbit coupling, which would split Au 5d."], "caution": "The crystal's structure or ground state is in some doubt; see the notes after the results.", "structure": {"cell": {"a": 4.209, "c": 11.562}, "sites": [["Ca", "2a", 0, 0, 0], ["Au", "4e", 0, 0, 0.3818], ["Ga", "4d", 0, 0.5, 0.25]], "relaxed_in": "r²SCAN", "starting_structure": "a calculated one from the Open Quantum Materials Database"}, "values": {"filled_shells": {"Au 5d": {"electrons_per_atom": 9.6, "centre_eV": -5.2, "lower_mark_eV": -6.3, "upper_mark_eV": -3.8}, "Ga 4s": {"electrons_per_atom": 1.3, "centre_eV": -6.4, "lower_mark_eV": -9.8, "upper_mark_eV": -1.5}, "Ga 4p": {"electrons_per_atom": 2.4, "centre_eV": -3.64, "lower_mark_eV": -8.0, "upper_mark_eV": -0.4}}, "states_at_the_fermi_level_per_eV_per_atom": 0.44, "mean_states_per_eV_per_atom_in_ranges_from_the_fermi_level": {"−1.5 to 0 eV": 0.38, "−0.3 to 0 eV": 0.44, "0 to 0.3 eV": 0.43, "0 to 1.5 eV": 0.37}, "shares_at_the_fermi_level_percent": {"Ga 4p": 48, "Ca 3d": 18, "Au 5d": 11, "Ga 4s": 6, "the rest": 17}, "states_at_the_fermi_level_per_eV_per_atom_of_its_element": {"Ca 3d": 0.4, "Au 5d": 0.12, "Ga 4s": 0.061, "Ga 4p": 0.52}}, "ground_state": {"method": "r²SCAN", "program": "our DFT code", "energy_above_hull_meV_per_atom": 28, "magnetic_order": "none"}, "notes_on_the_results": {"notes": ["Within 1.5 eV of the Fermi level the density of states, per eV and atom and averaged over about 0.1 eV, is highest (0.45) at −0.05 eV. Within 1.5 eV of the Fermi level it is lowest (0.28) at the upper end of that range.", "The remaining notes are on the crystal's structure and ground state.", "The crystal lies 28 meV per atom above another structure of this formula, one built by analogy with a form of SrAu₂Ga₂, in space group P4/nmm."]}, "run_times": {"this_property": ["Our DFT code, r²SCAN single point with density of states, 2 runs (5 atoms, 9×9×9 k-mesh, 17×17×17 k-mesh for the density of states): 11 s each on 16 vCPUs (AMD EPYC).", "Of these, the runs added for the analysis of the shells (methods run: r²SCAN) used 2.9 vCPU-minutes.", "Of these, the runs added for the analysis of the Fermi level (methods run: r²SCAN) used 2.9 vCPU-minutes.", "A calculation may also rest on runs that weren't added for it."]}}